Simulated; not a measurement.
{"material": "Ir(111) on WO₂(100) (tugarinovite structure)", "family": "metal films on ceramics with which they would react", "design": {"metal": "Ir(111)", "substrate": "WO2(100)"}, "interface": "Ir(111) on WO₂(100) (tugarinovite structure)", "metal_structure": "fcc", "model": "A clean film on a clean face, at 0 K. It is strained to a common cell with at least six of its atoms to a layer, and never to a smaller one or a multiple of that, even where the two lattices match, so it usually meets the face at many different sites. The work of adhesion is the work to part them, or twice the metal's surface energy if that is less. The contact angle follows from it by the Young–Dupré equation.", "method": "r²SCAN+rVV10 with PAW at 450 eV, in the DFT code. The learned potential PET-MAD searched for the face's reconstruction and the film's placing, and DFT relaxed the lowest that it found, with the ceramic's lower half held and the film's outer layers rigid. There is no dipole correction. Each material's crystal and surface energy, and an insulator's band edges, were calculated once beforehand, and aren't among this design's timed runs.", "check_against_measurements": {"summary": "This method failed its check. On 45 pairs that would react, changes in the work of adhesion were 1.3 J/m² from those of liquid drops, mostly read at second hand, where 0.45 was allowed and predicting none gives 0.94. Under half of the large changes had the right sign. The drops' works were divided by 0.78, for temperature. A real drop lies on the products of its reaction, while this film lies on the unreacted crystal. The angle was not scored, and the height and any barrier are unchecked.", "properties": {}}, "known_limit": "There is no Hubbard U, and no spin unless the metal is a magnet, so the oxide's metal ions at the cut face may be poorly described.", "work_of_adhesion_J_per_m2": 2.18, "work_to_part_J_per_m2": 2.18, "work_to_part_before_sides_relax_J_per_m2": 3.03, "work_to_part_by_PET_MAD_J_per_m2": 1.57, "given_back_as_sides_relax_J_per_m2": {"film": 0.09, "ceramic": 0.77}, "contact_angle_degrees": 105, "metal_surface_energy_J_per_m2": 2.91, "ceramic_surface_energy_mean_of_both_faces_J_per_m2": 1.91, "first_layer_above_highest_ceramic_atom_angstrom": 1.99, "first_layer_to_nearest_ceramic_atom": {"Ir–O": {"least_angstrom": 2.09, "mean_angstrom": 2.62, "film_atoms": 13, "film_atoms_near_the_least": 6, "near_means_within_angstrom": 0.35}, "Ir–W": {"least_angstrom": 2.58, "mean_angstrom": 2.95, "film_atoms": 13, "film_atoms_near_the_least": 7, "near_means_within_angstrom": 0.35}}, "in_the_top_angstrom_of_a_cell_of_the_bare_face": "2 O and 2 W", "area_angstrom2": 83.2, "film_principal_strains": [0.0501, -0.043], "angle_as_laid_between_film_shortest_in_plane_bond_and_face_shortest_repeat_degrees": 9.4, "k_mesh": [4, 3, 1], "crystals": ["WO₂ is indexed in P21/c, with a = 5.550 Å, b = 4.898 Å, c = 5.660 Å, β = 120.7°, as DFT relaxed it. It started from the Crystallography Open Database's entry 1548686, which PET-MAD relaxed first."], "structure_relaxed_by_PET_MAD": {"cell_angstrom": [[4.898, 5.66, 0.0], [-9.797, 5.66, 0.0], [0.0, 0.0, 27.941]], "elements": ["O", "O", "O", "O", "O", "O", "W", "W", "W", "W", "W", "W", "O", "O", "O", "O", "O", "O", "O", "O", "O", "O", "O", "O", "W", "W", "W", "W", "W", "W", "O", "O", "O", "O", "O", "O", "O", "O", "O", "O", "O", "O", "W", "W", "W", "W", "W", "W", "O", "O", "O", "O", "O", "O", "O", "O", "O", "O", "O", "O", "W", "W", "W", "W", "W", "W", "O", "O", "O", "O", "O", "O", "Ir", "Ir", "Ir", "Ir", "Ir", "Ir", "Ir", "Ir", "Ir", "Ir", "Ir", "Ir", "Ir", "Ir", "Ir", "Ir", "Ir", "Ir", "Ir", "Ir", "Ir", "Ir", "Ir", "Ir", "Ir", "Ir", "Ir", "Ir", "Ir", "Ir", "Ir", "Ir", "Ir", "Ir", "Ir", "Ir", "Ir", "Ir", "Ir", "Ir", "Ir", "Ir", "Ir", "Ir", "Ir", "Ir", "Ir", "Ir", "Ir", "Ir", "Ir", "Ir"], "positions_angstrom": [[-6.232, 4.989, 5.501], [3.564, 4.989, 5.501], [-1.334, 4.989, 5.501], [-1.116, 7.819, 5.5], [-6.015, 7.819, 5.5], [-1.116, 2.159, 5.5], [-0.146, 6.212, 6.256], [-5.044, 6.212, 6.256], [-0.146, 0.552, 6.256], [-2.304, 9.043, 6.255], [2.594, 3.383, 6.255], [-2.304, 3.383, 6.255], [-3.549, 7.511, 6.683], [1.35, 1.851, 6.683], [1.35, 7.511, 6.683], [-3.8, 10.34, 6.681], [1.099, 4.68, 6.681], [-3.8, 4.68, 6.681], [-6.266, 3.849, 7.868], [-6.266, 9.509, 7.868], [-1.368, 3.849, 7.868], [-1.082, 6.678, 7.869], [-5.981, 6.678, 7.869], [-1.082, 1.018, 7.869], [-2.514, 7.92, 8.403], [-7.413, 7.92, 8.403], [-2.514, 2.26, 8.403], [-4.834, 10.75, 8.404], [0.064, 5.09, 8.404], [-4.834, 5.09, 8.404], [-3.93, 9.081, 9.163], [0.968, 3.421, 9.163], [-3.93, 3.421, 9.163], [-3.418, 6.251, 9.163], [-8.316, 6.251, 9.163], [1.481, 6.251, 9.163], [-1.452, 7.963, 10.19], [-6.403, 7.924, 10.205], [-1.504, 2.242, 10.198], [-5.837, 5.111, 10.207], [3.917, 5.088, 10.193], [-0.95, 5.08, 10.19], [-4.884, 3.432, 11.03], [-4.935, 9.05, 11.015], [-0.061, 3.348, 11.018], [-2.369, 6.276, 10.992], [-7.32, 6.212, 11.021], [2.441, 6.202, 11.013], [-3.826, 7.473, 11.465], [1.012, 1.752, 11.49], [1.086, 7.502, 11.512], [-3.5, 10.274, 11.459], [1.346, 4.608, 11.517], [-3.452, 4.676, 11.51], [-1.284, 6.738, 12.565], [-6.307, 6.696, 12.638], [-1.412, 0.961, 12.604], [-5.937, 3.895, 12.611], [-5.983, 9.51, 12.618], [-1.03, 3.834, 12.658], [-7.378, 5.068, 13.264], [2.359, 5.008, 13.254], [-2.402, 5.169, 13.23], [-4.866, 7.914, 13.27], [0.001, 2.145, 13.275], [0.089, 7.984, 13.339], [-3.354, 9.02, 13.759], [1.438, 3.298, 13.747], [-3.358, 3.577, 13.801], [-3.886, 6.29, 13.787], [-8.972, 6.038, 13.752], [1.135, 6.412, 13.836], [3.78, 7.615, 15.813], [7.627, 10.597, 15.912], [6.425, 8.063, 15.854], [2.174, 9.655, 15.81], [1.138, 7.032, 15.892], [4.854, 10.177, 15.934], [-0.453, 9.189, 15.844], [3.401, 12.347, 15.735], [-1.837, 11.436, 15.806], [-3.068, 8.869, 15.846], [0.78, 11.93, 15.894], [-4.479, 11.18, 15.835], [-0.823, 14.016, 15.74], [4.968, 8.587, 18.071], [3.885, 6.0, 18.053], [7.626, 9.019, 18.097], [3.437, 10.751, 18.038], [2.33, 8.139, 18.058], [6.123, 11.188, 18.082], [0.82, 10.325, 18.03], [-0.28, 7.714, 18.059], [-0.643, 12.519, 18.04], [-1.826, 9.887, 18.048], [1.987, 12.974, 18.034], [-3.263, 12.131, 18.025], [-4.462, 9.472, 17.991], [6.198, 9.619, 20.228], [5.068, 7.007, 20.228], [3.937, 4.394, 20.228], [4.691, 11.796, 20.228], [3.561, 9.184, 20.228], [2.43, 6.571, 20.228], [2.053, 11.361, 20.228], [0.923, 8.748, 20.228], [0.546, 13.538, 20.228], [-0.584, 10.925, 20.228], [-1.715, 8.313, 20.228], [-2.092, 13.102, 20.228], [-3.222, 10.49, 20.228], [3.686, 7.587, 22.441], [7.454, 10.635, 22.441], [6.324, 8.023, 22.441], [2.179, 9.764, 22.441], [1.049, 7.152, 22.441], [4.817, 10.2, 22.441], [-0.459, 9.329, 22.441], [3.309, 12.376, 22.441], [-1.966, 11.506, 22.441], [-3.096, 8.893, 22.441], [0.672, 11.941, 22.441], [-4.604, 11.07, 22.441], [-0.836, 14.118, 22.441]]}, "structure_relaxed_by_DFT": {"cell_angstrom": [[4.898, 5.66, 0.0], [-9.797, 5.66, 0.0], [0.0, 0.0, 27.941]], "elements": ["O", "O", "O", "O", "O", "O", "W", "W", "W", "W", "W", "W", "O", "O", "O", "O", "O", "O", "O", "O", "O", "O", "O", "O", "W", "W", "W", "W", "W", "W", "O", "O", "O", "O", "O", "O", "O", "O", "O", "O", "O", "O", "W", "W", "W", "W", "W", "W", "O", "O", "O", "O", "O", "O", "O", "O", "O", "O", "O", "O", "W", "W", "W", "W", "W", "W", "O", "O", "O", "O", "O", "O", "Ir", "Ir", "Ir", "Ir", "Ir", "Ir", "Ir", "Ir", "Ir", "Ir", "Ir", "Ir", "Ir", "Ir", "Ir", "Ir", "Ir", "Ir", "Ir", "Ir", "Ir", "Ir", "Ir", "Ir", "Ir", "Ir", "Ir", "Ir", "Ir", "Ir", "Ir", "Ir", "Ir", "Ir", "Ir", "Ir", "Ir", "Ir", "Ir", "Ir", "Ir", "Ir", "Ir", "Ir", "Ir", "Ir", "Ir", "Ir", "Ir", "Ir", "Ir", "Ir"], "positions_angstrom": [[-6.232, 4.989, 5.501], [3.564, 4.989, 5.501], [-1.334, 4.989, 5.501], [-1.116, 7.819, 5.5], [-6.015, 7.819, 5.5], [-1.116, 2.159, 5.5], [-0.146, 6.212, 6.256], [-5.044, 6.212, 6.256], [-0.146, 0.552, 6.256], [-2.304, 9.043, 6.255], [2.594, 3.383, 6.255], [-2.304, 3.383, 6.255], [-3.549, 7.511, 6.683], [1.35, 1.851, 6.683], [1.35, 7.511, 6.683], [-3.8, 10.34, 6.681], [1.099, 4.68, 6.681], [-3.8, 4.68, 6.681], [-6.266, 3.849, 7.868], [-6.266, 9.509, 7.868], [-1.368, 3.849, 7.868], [-1.082, 6.678, 7.869], [-5.981, 6.678, 7.869], [-1.082, 1.018, 7.869], [-2.514, 7.92, 8.403], [-7.413, 7.92, 8.403], [-2.514, 2.26, 8.403], [-4.834, 10.75, 8.404], [0.064, 5.09, 8.404], [-4.834, 5.09, 8.404], [-3.93, 9.081, 9.163], [0.968, 3.421, 9.163], [-3.93, 3.421, 9.163], [-3.418, 6.251, 9.163], [-8.316, 6.251, 9.163], [1.481, 6.251, 9.163], [-1.45, 7.983, 10.201], [-6.406, 7.956, 10.214], [-1.5, 2.268, 10.208], [-5.844, 5.135, 10.213], [3.921, 5.117, 10.201], [-0.945, 5.099, 10.204], [-4.882, 3.458, 11.015], [-4.925, 9.08, 10.996], [-0.062, 3.364, 11.004], [-2.369, 6.292, 10.987], [-7.317, 6.24, 11.002], [2.441, 6.213, 10.993], [-3.84, 7.478, 11.459], [0.984, 1.75, 11.479], [1.09, 7.514, 11.504], [-3.483, 10.279, 11.45], [1.364, 4.609, 11.507], [-3.449, 4.684, 11.504], [-1.302, 6.757, 12.583], [-6.327, 6.723, 12.642], [-1.447, 0.958, 12.614], [-5.911, 3.915, 12.63], [-5.957, 9.527, 12.627], [-1.002, 3.834, 12.67], [-7.376, 5.083, 13.237], [2.37, 4.985, 13.255], [-2.402, 5.17, 13.21], [-4.853, 7.918, 13.234], [-0.013, 2.115, 13.278], [0.096, 7.983, 13.288], [-3.323, 8.996, 13.732], [1.478, 3.206, 13.724], [-3.314, 3.53, 13.765], [-3.917, 6.254, 13.75], [-9.011, 5.983, 13.719], [1.095, 6.359, 13.788], [3.811, 7.562, 15.744], [7.645, 10.548, 15.809], [6.455, 8.044, 15.77], [2.192, 9.588, 15.753], [1.151, 6.977, 15.833], [4.862, 10.122, 15.847], [-0.427, 9.125, 15.775], [3.419, 12.291, 15.72], [-1.82, 11.372, 15.748], [-3.038, 8.821, 15.79], [0.795, 11.866, 15.829], [-4.47, 11.104, 15.784], [-0.782, 13.958, 15.717], [4.989, 8.535, 17.981], [3.905, 5.959, 17.975], [7.63, 8.947, 18.018], [3.458, 10.697, 17.953], [2.344, 8.076, 17.986], [6.136, 11.116, 18.009], [0.834, 10.264, 17.962], [-0.262, 7.667, 17.992], [-0.626, 12.471, 17.967], [-1.818, 9.825, 17.974], [1.994, 12.908, 17.966], [-3.254, 12.062, 17.954], [-4.442, 9.426, 17.933], [6.212, 9.562, 20.157], [5.082, 6.95, 20.157], [3.951, 4.338, 20.157], [4.705, 11.739, 20.157], [3.574, 9.127, 20.157], [2.444, 6.514, 20.157], [2.067, 11.304, 20.157], [0.937, 8.691, 20.157], [0.56, 13.48, 20.157], [-0.57, 10.868, 20.157], [-1.701, 8.256, 20.157], [-2.078, 13.045, 20.157], [-3.208, 10.433, 20.157], [3.7, 7.53, 22.37], [7.468, 10.578, 22.37], [6.338, 7.966, 22.37], [2.193, 9.707, 22.37], [1.062, 7.095, 22.37], [4.83, 10.143, 22.37], [-0.445, 9.272, 22.37], [3.323, 12.32, 22.37], [-1.952, 11.449, 22.37], [-3.082, 8.836, 22.37], [0.686, 11.884, 22.37], [-4.59, 11.013, 22.37], [-0.822, 14.061, 22.37]]}, "notes_on_the_results": {"warnings": ["By PET-MAD's energies of known phases, these two would react, by 0.11 eV an atom. This is their contact before any new phase has grown."]}, "run_times": ["search of a film's placings with PET-MAD (124 atoms): 136 s on 16 vCPUs (AMD EPYC).", "r²SCAN+rVV10 relaxation of a slab, 5 runs (52 to 124 atoms): 65 to 948 s each on 16 vCPUs (AMD EPYC, Intel Xeon)."]}